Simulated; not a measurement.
{"formula": "ZrFe2SiP", "space_group": "I4mm", "property": "magnetocrystalline anisotropy and orbital moments", "method": {"name": "r²SCAN with spin–orbit coupling, in the projected form, by second variation, summed by tetrahedra, without the spins' canting", "program": "dft", "known_error": "On 20 ferromagnetic metals in our tests, given their measured structures and orders, it had the measured easy direction for 16 and the anisotropy constant within a factor of two for 10, but another order can reverse its sign. r²SCAN has no unique form for spins that can tilt. On 60 random magnets with small cells, in the DFT code but with smearing, older PAW data and coarser k-meshes, the spin–orbit part in its multicollinear form, which we trust less, differed from the projected form's by a median of 21%, and had the other sign for 6."}, "notes": ["In the calculated order, spins are opposed in all of the Fe–Fe pairs at 2.67 Å and in none at 3.78 Å. The real crystal's pattern can be another.", "The anisotropy is for 0 K, and includes the dipolar energy. We haven't tested the orbital moments against measurements.", "The remaining notes are on the crystal's structure and ground state.", "r²SCAN puts the magnetic metals Cr, Fe and Co too low in energy beside many of their compounds, so one that has been made can seem unstable, most of all where that element is among its competing phases."], "caution": "The crystal's structure or ground state is in some doubt; see the notes after the results.", "values": {"anisotropy_constant_MJ_per_m3": 0.046, "anisotropy_energy_meV_per_magnetic_atom": 0.0094, "easy_axis": "c", "direction_is_clear_of_the_k_point_error": true, "orbital_moments_μB": {"spins along c": {"Fe": 0.022}, "spins along a": {"Fe": 0.026}}}, "structure": {"cell": {"a": 3.78, "c": 9.203}, "sites": [["Zr", "2a", 0, 0, 0], ["Fe", "4b", 0, 0.5, 0.2457], ["Si", "2a", 0, 0, 0.3739], ["P", "2a", 0, 0, 0.6293]], "relaxed_in": "r²SCAN", "starting_structure": "a calculated one from the Open Quantum Materials Database"}, "ground_state": {"method": "r²SCAN", "program": "dft", "energy_above_hull_meV_per_atom": 79, "magnetic_order": "antiferromagnetic", "kind_of_order_is_decided_in_this_method": false}, "notes_on_the_results": {"notes": ["Spin–orbit coupling is added to the collinear state by second variation. In r²SCAN the spin moments within atomic spheres are Fe ±0.79 μB.", "The easy axis is c. Spins at right angles to it, along a, cost 0.0094 meV per magnetic atom more, so K = 0.046 MJ/m³, to within about 0.007 from the k-points and how they are summed.", "In meV per magnetic atom, the energy along a less that along c is made of +0.0085 from spin–orbit coupling in second variation with smearing, −0.0023 from removing the smearing and +0.0032 from the dipolar fields between the atoms (without a sample's shape). Half the change in each element's spin–orbit energy is Zr −0.0091, Fe +0.0166, Si +0.0002, P +0.0001. That splits what two elements cause together equally between them, and would add up to the first part if second order were exact.", "Orbital moments are means over a site's atoms, projected on orthogonalised (Löwdin) atomic orbitals, in second variation, and positive where parallel to the atom's spin.", "The dipolar part is summed over the spin density of the run without spin–orbit coupling. It leaves out each atom's field on itself, taking an atom to be all the points that lie nearest to it. With touching spheres as the atoms, it would be +0.0027 meV per magnetic atom, in place of +0.0032.", "In its projected form, r²SCAN sees the spin density only along the direction that is being tested, so a tilt of the spins away from that direction has no exchange field. Symmetry lets the spins cant when they lie along some of these directions. The projected form leaves out the energy of that canting, which can exceed the whole anisotropy, and reverse its sign.", "The finest k-mesh has 2,304 points. The directions' energies are summed on it by tetrahedra, which have no smearing but converge more slowly with the k-mesh. The density, the spin and orbital moments and the elements' shares have a Gaussian smearing of 0.1 eV. The PAW data and the cutoff, of 561 eV, are the defaults of the DFT code.", "The remaining notes are on the crystal's structure and ground state.", "DFT often gives a metal weak moments that the real one lacks, so this one's may not be real."]}, "run_times": {"this_property": ["r²SCAN single point (10 atoms, 288 k-points, spin-polarised): 50 s on 4 vCPUs (Intel Xeon).", "NumPy and SciPy, dipolar sum over the spin density: 7 s on 4 vCPUs (Intel Xeon).", "r²SCAN single point with force-theorem magnetic anisotropy, continued from the converged state (10 atoms, 288 k-points, 2,304-point k-mesh for the non-self-consistent bands, spin-polarised): 3.8 min on 4 vCPUs (Intel Xeon).", "Together these used 19 vCPU-minutes."]}}